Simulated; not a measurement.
{"conductor": "NiAl (CsCl type)", "boundary": "Σ33 (225)[1-10] symmetric tilt boundary", "disorientation_deg": 59.0, "series": ["The resistance of grain boundaries in NiAl (CsCl type): symmetric tilt about [1-10]", "The resistance of the Σ33 (225)[1-10] symmetric tilt boundary in cubic conductors"], "method": "Landauer transmission at zero bias between two semi-infinite perfect crystals, from plane-wave PAW DFT in our DFT code, in r²SCAN, PBEsol and LAK (the meta-GGA of Lebeda, Aschebrock and Kümmel), all on one structure. The junction's potential comes from a slab of 215 atoms, with about 15 Å or more of each crystal, k-points that span 38 Å or more, a Gaussian smearing of 0.1 eV and no search for lower electronic states. The program then solved that slab again with Fermi–Dirac occupations at 300 K, on k-points that it chose for an error of 1% in the resistance (81 inequivalent ones in r²SCAN, where the table of runs counts the first run's). Each crystal's potential comes from a bulk run of its own. The plane waves fade out smoothly around 480 eV in r²SCAN, 360 eV in PBEsol and 570 eV in LAK. The conductance per area, G, is averaged over the electrons' energies at 300 K, with the atoms at rest, and is summed over 418 inequivalent k-points in r²SCAN, which the program refined. With G₁ and G₂ the perfect crystals' ballistic conductances, the specific resistance is 1/G − (1/G₁ + 1/G₂)/2, a formula that takes the arriving electrons' directions to be randomised. 1 fΩ m² is 10⁻¹⁵ Ω m².", "structure_found_by": "The clean boundary is flat, ordered and at 0 K. 3,431 trials on interatomic potentials, ranked by the learned potential PET-MAD, proposed its forms, at the crystal's own composition. r²SCAN relaxed the best in a periodic bicrystal, whose boundaries are about 12 Å apart, and this is the lowest that ended soundly, or the simplest that ties with it. It was then set between two perfect crystals at r²SCAN's lattice, which were held at the offset of that bicrystal's grains, and r²SCAN relaxed the 24 Å between them again, in a slab with about 7 Å or more of each.", "tests": "On 15 ordered grain boundaries in 11 conductors, 25 Å of each crystal in the slab changed the resistance by at most 0.5%. Relaxing a region about 10 Å thicker around each of those boundaries changed its resistance by at most 2%. As a second code, SIESTA with TBtrans repeated 200 of our smaller ordered boundaries in PBEsol, on the same structures and by the same formula. Of those, 95 had a guest, and 183 were drawn at random. It gave no result on 2 more. Our DFT code's whole resistance differed from SIESTA's by a median 1.3%, and by at most 20%.", "lab_check": "We found no usable measurement of the resistance of a boundary or fault in such a compound. On elemental metals' clean boundaries this method missed its lab check, as in earlier studies, since real polycrystals resisted up to several times as much.", "doubts": ["Some of these results are doubtful; see the notes after them."], "results": {"r²SCAN": {"specific_resistance_fOhm_m2": 0.456, "conductance_per_fOhm_m2": 0.701, "perfect_crystal's_ballistic_conductance_per_fOhm_m2": 1.03, "percent_of_channels_reflected": 32.0, "program's_estimate_of_the_k_sum's_error_in_the_conductance_percent": 0.4}, "PBEsol": {"specific_resistance_fOhm_m2": 0.431, "conductance_per_fOhm_m2": 0.7153, "perfect_crystal's_ballistic_conductance_per_fOhm_m2": 1.03, "percent_of_channels_reflected": 30.8, "program's_estimate_of_the_k_sum's_error_in_the_conductance_percent": 0.4}, "LAK": {"specific_resistance_fOhm_m2": 0.498, "conductance_per_fOhm_m2": 0.6799, "perfect_crystal's_ballistic_conductance_per_fOhm_m2": 1.03, "percent_of_channels_reflected": 33.9, "program's_estimate_of_the_k_sum's_error_in_the_conductance_percent": 0.5}}, "range_across_methods_as_percent_of_their_mean": 14.5, "resistivity_that_one_such_boundary_across_a_line_every_10_nm_would_add_uOhm_cm": {"r²SCAN": 4.56, "PBEsol": 4.31, "LAK": 4.98}, "copper_calculated_likewise": {"boundary": "Σ5 (210)[001] symmetric tilt boundary", "specific_resistance_fOhm_m2": {"r²SCAN": 0.142, "PBEsol": 0.14, "LAK": 0.146}, "this_boundary's_over_that": {"r²SCAN": 3.2, "PBEsol": 3.1, "LAK": 3.4}}, "the_boundary": {"about": "In r²SCAN, for the clean boundary in the periodic bicrystal. A bond joins unlike atoms within 3.1 Å. An atom is disturbed if its neighbours lie, as a root mean square, over a tenth of the shortest bond from their places in either grain. The grains are distorted even in their middles, so the bicrystal's two boundaries interact. ", "lattice_constants_A": [2.864, 2.864, 2.864], "energy_J_m2": 1.01, "excess_volume_A3_per_A2": 0.26, "repeat's_area_A2": 47.1, "the_boundary's_plane_is": "a mirror", "disturbed_atoms_per_nm2": 40.3, "net_bonds_missing_per_nm2": 8.5, "shortest_distances_A": {"bicrystal": {"Al–Al": 2.62, "Al–Ni": 2.29, "Ni–Ni": 2.42}, "bulk": {"Al–Al": 2.86, "Al–Ni": 2.48, "Ni–Ni": 2.86}}}, "its_electrons": {"method": "r²SCAN", "percent_reflected_at_0.15_eV_below_the_Fermi_level_at_it_and_0.15_eV_above": [34, 32, 31]}, "structure": {"repeat_in_the_plane_A": [[4.05, 0.0, 0.0], [2.025, 11.6327, 0.0]], "lower_crystal": {"fills_the_heights_below_A": -0.244, "vectors_A": [[4.05, 0.0, 0.0], [2.025, 11.6327, 0.0], [0.0, -4.9351, 0.4985]], "atoms_A": [["Ni", 0.0, 0.0, 5.862], ["Al", 0.0, 1.058, 8.106]]}, "atoms_between_A": [["Ni", 2.025, 1.063, -0.115], ["Al", 4.05, 10.229, 0.133], ["Ni", 4.05, 7.754, 0.366], ["Al", 4.05, 5.279, 0.62], ["Ni", 4.05, 2.82, 0.891], ["Al", 4.05, 0.359, 1.138], ["Ni", 2.025, 9.515, 1.378], ["Al", 2.025, 7.044, 1.606], ["Ni", 2.025, 4.577, 1.867], ["Al", 2.025, 2.119, 2.15], ["Ni", 4.05, 11.289, 2.383], ["Al", 4.05, 8.815, 2.597], ["Ni", 4.05, 6.332, 2.836], ["Al", 4.05, 3.872, 3.143], ["Ni", 4.05, 1.421, 3.406], ["Al", 2.025, 10.589, 3.613], ["Ni", 2.025, 8.101, 3.815], ["Al", 2.025, 5.613, 4.097], ["Ni", 2.025, 3.175, 4.427], ["Al", 2.025, 0.719, 4.647], ["Ni", 4.05, 9.872, 4.833], ["Al", 4.05, 7.38, 5.045], ["Ni", 4.05, 4.923, 5.402], ["Al", 4.05, 2.482, 5.688], ["Ni", 0.0, 0.002, 5.887], ["Al", 2.025, 9.151, 6.034], ["Ni", 2.025, 6.685, 6.261], ["Al", 2.025, 4.238, 6.725], ["Ni", 2.025, 1.773, 6.935], ["Al", 4.05, 10.937, 7.084], ["Ni", 4.05, 8.411, 7.236], ["Al", 4.05, 5.943, 7.608], ["Ni", 4.05, 3.541, 8.02], ["Al", 4.05, 1.079, 8.148], ["Ni", 2.025, 10.171, 8.235], ["Al", 2.025, 7.667, 8.468], ["Ni", 2.025, 5.302, 9.155], ["Al", 2.025, 2.842, 9.269], ["Ni", 2.025, 0.385, 9.387], ["Al", 4.05, 9.502, 9.428], ["Ni", 4.05, 6.983, 9.738], ["Al", 4.05, 4.571, 10.33], ["Al", 2.025, 11.203, 10.426], ["Ni", 4.05, 2.107, 10.436], ["Ni", 2.025, 8.729, 10.528], ["Al", 4.05, 8.132, 11.725], ["Al", 2.025, 1.309, 11.725], ["Al", 2.025, 6.302, 11.725], ["Ni", 4.05, 10.504, 11.725], ["Ni", 2.025, 3.801, 11.725], ["Ni", 2.025, 8.729, 12.922], ["Ni", 4.05, 2.107, 13.014], ["Al", 2.025, 11.203, 13.024], ["Al", 4.05, 4.571, 13.12], ["Ni", 4.05, 6.983, 13.712], ["Al", 4.05, 9.502, 14.022], ["Ni", 2.025, 0.385, 14.063], ["Al", 2.025, 2.842, 14.181], ["Ni", 2.025, 5.302, 14.295], ["Al", 2.025, 7.667, 14.981], ["Ni", 2.025, 10.171, 15.215], ["Al", 4.05, 1.079, 15.302], ["Ni", 4.05, 3.541, 15.43], ["Al", 4.05, 5.943, 15.842], ["Ni", 4.05, 8.411, 16.214], ["Al", 4.05, 10.937, 16.366], ["Ni", 2.025, 1.773, 16.515], ["Al", 2.025, 4.238, 16.725], ["Ni", 2.025, 6.685, 17.188], ["Al", 2.025, 9.151, 17.416], ["Ni", 0.0, 0.002, 17.562], ["Al", 4.05, 2.482, 17.762], ["Ni", 4.05, 4.923, 18.047], ["Al", 4.05, 7.38, 18.405], ["Ni", 4.05, 9.872, 18.617], ["Al", 2.025, 0.719, 18.802], ["Ni", 2.025, 3.175, 19.023], ["Al", 2.025, 5.613, 19.353], ["Ni", 2.025, 8.101, 19.635], ["Al", 2.025, 10.589, 19.837], ["Ni", 4.05, 1.421, 20.044], ["Al", 4.05, 3.872, 20.306], ["Ni", 4.05, 6.332, 20.614], ["Al", 4.05, 8.815, 20.852], ["Ni", 4.05, 11.289, 21.066], ["Al", 2.025, 2.119, 21.299], ["Ni", 2.025, 4.577, 21.582], ["Al", 2.025, 7.044, 21.844], ["Ni", 2.025, 9.515, 22.072], ["Al", 4.05, 0.359, 22.312], ["Ni", 4.05, 2.82, 22.558], ["Al", 4.05, 5.279, 22.83], ["Ni", 4.05, 7.754, 23.084], ["Al", 4.05, 10.229, 23.316], ["Ni", 2.025, 1.063, 23.565]], "upper_crystal": {"fills_the_heights_above_A": 23.694, "vectors_A": [[-4.05, 0.0, 0.0], [-2.025, -11.6327, 0.0], [0.0, 4.9351, 0.4985]], "atoms_A": [["Ni", 0.0, 0.0, 17.587], ["Al", 0.0, -1.058, 19.831]]}}, "notes_on_the_results": {"doubts": ["Few or none of the search's random starts led straight to this form, so a lower one may well exist.", "The bicrystal in which it was searched was distorted even in its grains' middles, so thicker grains may have another form."]}, "run_times": ["r²SCAN relaxation between two leads, in our DFT code (151 atoms): 15 s on one H200.", "r²SCAN transmission in our DFT code (215 atoms): 331 s on one H200.", "PBEsol transmission in our DFT code (215 atoms): 184 s on one H200.", "LAK transmission in our DFT code (215 atoms): 383 s on one H200."]}